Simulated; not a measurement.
{"formula": "K4BiPu3Se8", "space_group": "R-3m", "property": "magnetic ground state among collinear orders", "method": {"name": "r²SCAN+rVV10", "program": "dft", "known_error": "On compounds of Ce, Yb and the actinides in our tests, it told rightly whether a magnet has a net moment or is an antiferromagnet in 29 of 41, and gave moments to 30 of 43 that have no magnetic order."}, "notes": ["The moments are spins alone, and a site's is that within a sphere whose radius is about 0.4 of its atom's shortest bond.", "A label such as Se1 counts that element's sites, in the structure's order.", "The values with spin–orbit coupling rest on a further run, with no atom moved and the spins started along c. All the others leave it out. A small change in an actinide's spin doesn't show that the coupling matters little.", "A partly filled 5f shell has several states in r²SCAN, and a calculation can end in one that is up to 0.1 eV per atom above the lowest, with another gap and another ranking of the magnetic orders.", "The moments on plutonium are the spins alone, without the orbital moment, which opposes the spin and is usually as large or larger. The real moments on plutonium, and their order, may be quite different, or they may vanish. With five 5f electrons plutonium's real moment is about 1 μB at most, and with six it is zero, so a larger spin here doesn't mean a larger real moment.", "r²SCAN puts the filled 5f levels of plutonium too high and the empty ones too low, so the real gap may be much wider than r²SCAN's.", "With spin–orbit coupling a gap in r²SCAN+rVV10 is usually too narrow, so it needn't be nearer the real one than the gap without."], "caution": "Some of these results are doubtful; see the notes after them.", "values": {"magnetic_order": "ferromagnetic", "kind_of_order_is_decided_in_this_method": false, "net_moment_μB_per_formula_unit": 15.0, "magnetisation_T": 0.36, "site_moments_μB": {"Pu": 4.85, "Se1": -0.08, "Se2": -0.05}, "with_spin_orbit": {"sizes_of_spin_moments_μB": {"Pu": 4.67}, "net_spin_moment_μB_per_formula_unit": 14.56}, "without_it_on_the_same_k_points": {"sizes_of_spin_moments_μB": {"Pu": 4.85}, "net_spin_moment_μB_per_formula_unit": 15.0}, "list_of_orders": [{"order": "parallel spins", "energy_meV_per_magnetic_atom": 0}, {"order": "spins opposed in none of the Pu–Pu pairs at 4.29 Å and all at 7.92 Å", "energy_meV_per_magnetic_atom": 0.1}, {"order": "spins opposed in 2/3 of the Pu–Pu pairs at 4.29 Å and 2/3 at 7.92 Å", "energy_meV_per_magnetic_atom": 18.3}, {"order": "spins opposed in 2/3 of the Pu–Pu pairs at 4.29 Å and 1/3 at 7.92 Å", "energy_meV_per_magnetic_atom": 19.0}]}, "structure": {"cell": {"a": 8.581, "c": 22.576}, "sites": [["K", "3a", 0, 0, 0], ["K", "9e", 0.5, 0, 0], ["Bi", "3b", 0, 0, 0.5], ["Pu", "9d", 0.5, 0, 0.5], ["Se", "6c", 0, 0, 0.2368], ["Se", "18h", 0.1655, 0.8345, 0.0961]], "relaxed_in": "r²SCAN+rVV10", "starting_structure": "a calculated one from the Alexandria database"}, "ground_state": {"method": "r²SCAN+rVV10", "program": "dft", "energy_above_hull_meV_per_atom": 0}, "notes_on_the_results": {"notes": ["By their coarse meshes of k-points, the list's energies can be several meV off.", "The magnetic order is undecided, since the lowest states are too close to rank with confidence. One of them has opposed spins and no net moment, and the values are for another.", "This is the lowest state found from five collinear starts. The list's distances and energies, per Pu, are from rougher runs with fewer k-points, on the structure relaxed from parallel spins. With the full k-points, and relaxed only where that promised a gain, the best other state lies within 0.1 meV per Pu of it. The list leaves out further states, from +27 up."]}}